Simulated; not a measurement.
{"formula": "CoRu3", "space_group": "P-6m2", "property": "dilute substitutional solute", "of": {"solute": "Mn"}, "method": {"name": "r²SCAN supercell, relaxed in a fixed cell and corrected for its strain", "program": "our DFT code", "known_error": "In pure non-magnetic metals, plain r²SCAN missed 22 measured heats of solution by 0.13 eV on average and up to 0.5, 32 changes of volume by 0.6 Å³ and up to 3.8, with transition metals' the worst, and 18 bindings with a vacancy by 0.07 eV and up to 0.2, and all three heats at saturation were 0.3 to 0.7 eV too high; no compound was checked; no magnet was checked in this functional."}, "notes": ["One atom of Mn took the place of one of Co or Ru in a ferromagnetic supercell of 48 atoms that repeats every 9.3 Å, and the atoms were relaxed in the fixed cell. Each of three unlike sites was calculated.", "No site between the atoms was calculated. Each relaxation kept its starting symmetry, so a lower form with less would have been missed. Zero-point motion and the entropy of vibrations are left out.", "An element's sites are numbered in the order in which the structure lists them.", "The remaining notes are on the crystal's structure and ground state.", "r²SCAN puts the magnetic metals Cr, Fe and Co too low in energy beside many of their compounds, so one that has been made can seem unstable, most of all where that element is among its competing phases.", "r²SCAN can give a metal moments that are too large, or that the real one lacks, and can choose the wrong order."], "values": {"replaces": "Co", "heat_of_solution_from_its_element_eV": -0.46, "chemical_potential_of_the_replaced_atom_for_that_heat_from_its_element_eV": 0.0, "heat_of_solution_at_saturation_eV": -0.01, "change_of_volume_Å3_per_solute_atom": 2.6, "solute_moment_μB": -3.3}, "structure": {"cell": {"a": 2.677, "c": 8.337}, "sites": [["Co", "1a", 0, 0, 0], ["Ru", "1b", 0, 0, 0.5], ["Ru", "2h", "1/3", "2/3", 0.2462]], "relaxed_in": "r²SCAN", "starting_structure": "an ordered model of a disordered alloy, made by putting other elements into a structure from the Materials Project or the Crystallography Open Database and relaxing it with the learned potential PET-OMat"}, "ground_state": {"method": "r²SCAN", "program": "our DFT code", "energy_above_hull_meV_per_atom": 108, "magnetic_order": "ferromagnetic"}, "repeats": [{"of": "a solute", "report": ["Mn as a solute, by VASP in r²SCAN, with the atoms where our DFT code left them, and our DFT code's values in brackets: its heat of solution is −0.48 eV (−0.46), its heat at saturation is −0.03 eV (−0.01) and it changes the volume by 2.4 Å³ (2.6).", "Only the sites that gave those values were repeated. The repeat keeps the first calculation's atoms and supercell, so it doesn't show whether a lower form was missed, or test the supercell's size. It takes the first calculation's corrections for finer k-points and for the cell's swelling, its bulk modulus, and its chemical potentials as counted from the elements."], "run_times": {"this_calculation": ["Our DFT code, r²SCAN single point (4 atoms, 324 k-points, spin-polarised): 11 s on 4 vCPUs (AMD EPYC)."]}}], "notes_on_the_results": {"notes": ["Its heat of solution on Co is −0.46 eV, counted from antiferromagnetic δ-Mn (space group Im-3m, lower in r²SCAN than its usual form), so dissolving it gives off heat. That is for the growth of the host that favours the solute most, with a chemical potential, counted from the element at 0 K, of 0.00 eV for Co, in equilibrium with elemental Ru. It would be −0.14 eV on Ru1 and −0.02 eV on Ru2, in the growth that favours each. At saturation the heat on Co is −0.01 eV, with chemical potentials, counted from the elements at 0 K, of −0.45 eV for Mn and 0.00 eV for Co, in equilibrium with elemental Ru and solid MnCo₂ from our own calculations. That heat depends on how stable solid MnCo₂ really is, for which only a predicted structure was used. With little or no cost even then, it may dissolve far beyond the dilute limit, or form a compound that isn't listed. The host lies 108 meV per atom above its competing phases, which set the chemical potentials. Its own atoms' are on average that much higher, and one element's may be several times that, which would shift the heats.", "Relaxing moves the nearest atoms: 6 Ru by 0.01 Å outwards on average; 6 Co by 0.06 Å outwards on average. By the cell's stress and the host's bulk modulus, each atom of Mn would swell the crystal by 2.6 Å³, or 20% of a mean atom's volume. The Mn has a moment of 3.32 μB, against the host's. It changes the crystal's net moment by −3.95 μB."]}, "run_times": {"this_property": ["Our DFT code, r²SCAN single point, 12 runs (spin-polarised): from 44 s (48 atoms, 3×3×3 k-mesh) to 4.7 min (48 atoms, 245 k-points) on 16 vCPUs (AMD EPYC), summing to 20 min.", "Our DFT code, r²SCAN relaxation in a fixed cell, 6 runs (48 atoms, 3×3×3 k-mesh, spin-polarised): from 76 s to 2.0 min (both of those: 4 steps) on 16 vCPUs (AMD EPYC), summing to 10 min.", "Its runs, timed or not, include those on the perfect crystal, but not any shared ones behind its elements' energies and its competing phases."]}}